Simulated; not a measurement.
{"property": "adsorption energy", "adsorbate": "Ru(EtCp)(dmpd)", "adsorbate_name": "(2,4-dimethylpentadienyl)(ethylcyclopentadienyl)ruthenium", "adsorbate_formula": "C14H20Ru", "surface": "TiN(111), with a full layer of O in the places of the next N, and H on one O in three", "series": ["Adsorption of compounds of Ru on TiN(111), with a full layer of O in the places of the next N, and H on one O in three, changing the ligands", "Adsorption of Ru(EtCp)(dmpd) on the metals, nitrides and oxides that meet in selective deposition, changing the surface", "Adsorption of Ru(EtCp)(dmpd) on TiN(111), changing how the surface is ended"], "definition": "The energy of the slab with one adsorbate, less those of the relaxed clean slab and the free adsorbate, so that a negative one means binding. It has no zero-point, thermal or spin–orbit term.", "method": "Plane-wave PAW DFT, with a dipole correction and Gaussian smearing of 0.2 eV, extrapolated to none. r²SCAN+rVV10 relaxed the slabs at a cutoff of 570 eV with a shifted 2×2 mesh, and their energies are single points with a shifted 3×3 mesh. rev-vdW-DF2 and vdW-DF2 each relaxed the lowest structure and its references again, with no search of its own (so a looser form may be lower in it) and with the slab scaled to its own lattice, at 510 eV (570 for vdW-DF2). The free adsorbate is in a box, at Γ with 0.01 eV of smearing, relaxed from a conformer that the learned potential OrbMol chose. The DFT code's cutoffs are the middle of a smooth edge, and its single points have its search for lower electronic states. The slab's runs have no spin, and that with the adsorbate was tested for a magnetic state.", "slab": "The slab was cut from the bulk crystal, with 7 atomic layers, of which 4 are Ti. The lowest 3 are held at the bulk's places. A held layer of O covers its back. Its cell has 48 Ti, 36 N, 24 O and 4 H, and one adsorbate on one side, which is 1.08 per nm².", "search": "The learned potential PET-MAD with D3 and another learned potential proposed poses from 240 starts and 48 further moves. DFT took a few steps in 14 trials, and went on to relax 4. The search was for the whole molecule, and didn't look for its reactions, whose products may lie much lower. A further search with PET-MAD, from 80 more starts, let the molecule's ligands slip on its metal, and DFT's trials include its best whole poses. Starts were put in contact, so a barrier may lie between the gas and a structure here.", "known_errors": "This sort of face wasn't checked against measurements. On others r²SCAN+rVV10 mostly bound small adsorbates too strongly, with mean errors of 23% for atoms, radicals and CO on bare metals, 31% for other molecules there and 41% on bare conducting compounds. Against the RPA on its own structures, on Cu, Ru, Mo and TiN, r²SCAN+rVV10 bound molecules more strongly by 0.42 eV on average (44%, in 38 cases), and atoms and radicals by 0.45 eV (12%, in 17). rev-vdW-DF2 did so by 21% and 13%. In 70 random cases, two searches that were at least as thorough as this one differed by over 0.05 eV in five (by up to 1.2 eV, or about 50%), and in a sixth only one of them found a minimum with the molecule whole. So a lower structure is missed in a few per cent or more. In 25 cases, 1.3 to 2 times the area moved the energy by 0.02 eV on average (1%), and 0.19 at most. On ten metallic faces two more held layers moved CO's and O's energies by 0.06 eV on average (2%), and by 0.13 at most.", "notes": ["The full, ordered layer is an idealised ending."], "adsorption_energy_eV": {"r²SCAN+rVV10": -1.3, "rev-vdW-DF2": -1.13, "vdW-DF2": -1.11}, "agreement": "The 3 functionals agree on the sign. They span 0.19 eV, or 15% of r²SCAN+rVV10's value.", "log10_of_the_desorption_rate_per_s": {"about": "Only an estimate, which takes the binding energy for the barrier. Its prefactor of 1e16 per second is assumed, and could be off by two or three powers of ten. Each 0.1 eV of error in the energy is about another, and r²SCAN+rVV10 mostly binds too strongly, so the true rate is probably higher, and may lie outside the range. A reaction may come first.", "150 °C": {"r²SCAN+rVV10": 1, "range_over_the_functionals": [1, 3]}, "300 °C": {"r²SCAN+rVV10": 5, "range_over_the_functionals": [5, 6]}}, "in_r²SCAN+rVV10": {"geometry": {"about": "A bond here is a distance within 0.4 Å of the sum of two covalent radii, or 0.3 Å with H.", "binding": "No atom of it is within bonding distance of the surface, and it has no ordinary hydrogen bond.", "pair_that_comes_nearest_to_a_bond_ang": {"adsorbate Ru to surface H": 2.65}, "height_of_its_lowest_C_over_the_outermost_O_ang": 2.72, "its_most_changed_bonds_free_and_adsorbed_ang": {"Ru–C": [[2.242, 2.203], [2.208, 2.238], [2.155, 2.181], [2.176, 2.202]]}, "largest_move_in_the_slab_but_for_H_ang": {"Ti": 0.02}, "shortest_distance_to_its_periodic_images_ang": 2.54}, "parts_of_the_energy_eV": {"straining_the_slab": 0.03, "straining_the_adsorbate": 0.05, "between_its_periodic_images_without_the_slab": -0.09, "joining_the_two_in_those_shapes": -1.29}, "rVV10's_term_within_the_whole_eV": -0.78, "bader_charges_e": {"net_on_the_adsorbate's_atoms": 0.06}, "dipole_of_the_free_adsorbate_debye": 1.55, "work_function_clean_and_covered_eV": [3.53, 3.07], "other_relaxed_structures": [{"binding": "No atom of it is within bonding distance of the surface, and it has no ordinary hydrogen bond.", "energy_from_the_same_zero_eV": -1.27}], "structure": {"about": "In Å, from the slab's nearest atom, with z along the outward normal.", "cell_ang": [[10.347, 0.0, 0.0], [-5.174, 8.961, 0.0], [0.0, 0.0, 34.0]], "adsorbate": ["Ru -2.91 -4.51 2.68", "C -3.53 -2.64 1.71", "C -2.42 -2.36 2.58", "C -1.12 -1.74 2.18", "C -1.25 -0.22 2.05", "C -2.84 -2.65 3.92", "C -4.18 -3.12 3.88", "C -4.61 -3.12 2.52", "H -3.56 -2.46 0.65", "H -0.35 -1.99 2.92", "H -0.79 -2.17 1.22", "H -1.66 0.21 2.96", "H -1.91 0.05 1.22", "H -0.27 0.25 1.90", "H -2.22 -2.55 4.80", "H -4.77 -3.43 4.73", "H -5.57 -3.42 2.15", "C -1.18 -5.41 1.69", "C -1.13 -5.65 3.09", "C 0.03 -5.17 3.91", "C -2.23 -6.27 3.77", "C -3.53 -6.49 3.23", "C -4.64 -6.78 4.21", "C -3.82 -6.30 1.85", "H -0.41 -4.75 1.30", "H -1.45 -6.20 1.00", "H 0.46 -4.27 3.46", "H 0.82 -5.93 3.93", "H -0.25 -4.94 4.94", "H -2.14 -6.33 4.85", "H -4.44 -6.36 5.20", "H -4.78 -7.86 4.32", "H -5.58 -6.37 3.85", "H -3.21 -6.75 1.07", "H -4.87 -6.26 1.59"], "nearest_atoms_of_the_slab": ["H 0.00 0.00 0.00", "O -2.55 -1.52 -1.08", "H -2.60 -4.53 0.04", "O -2.55 -7.50 -1.07", "O -5.14 -3.01 -1.07", "O 0.04 -6.01 -1.08", "O 0.03 -3.02 -1.06", "O -5.14 -6.01 -1.07", "O -2.55 1.46 -1.07", "O -2.56 -4.51 -0.95", "O 0.03 -0.03 -0.96", "H -5.14 -0.05 0.01", "Ti -4.24 -1.59 -2.11", "Ti -1.66 -6.05 -2.09", "H -7.74 -4.53 0.00", "O -5.14 -0.03 -0.96", "Ti -1.77 -0.03 -2.10", "Ti -1.66 -2.96 -2.08", "Ti -4.24 -7.43 -2.09", "Ti -4.35 -4.51 -2.08", "Ti 0.82 -4.51 -2.10", "O 2.62 -4.51 -0.96", "Ti 0.94 -1.59 -2.09"]}}, "as_the_other_functionals_relaxed_it": {"rev-vdW-DF2": {"lattice_longer_by_percent": 0.1, "distance_from_its_Ru_to_H_ang": 2.69}, "vdW-DF2": {"lattice_longer_by_percent": 2.5, "distance_from_its_Ru_to_H_ang": 2.8}}, "orbital_levels_from_the_vacuum_eV": {"about": "An empty level within 1.2 eV of the vacuum is left out.", "r²SCAN+rVV10": {"free_adsorbate": {"highest_filled": -4.58}}}, "runs_below": "They are those on the slab with its adsorbate, and any that ran out of memory. The references' had like inputs, and are left out with their warnings. The first steps were stopped after six on purpose, which the DFT code can call a failure.", "run_times": ["run in the DFT code that needed more memory: 68 s on 8 vCPUs (AMD EPYC).", "relaxations with a learned potential, and not DFT (147 atoms): 77 s on one shared H100.", "search for poses with the learned potential PET-MAD-S 1.6.0 and D3, 2 runs (147 atoms): 1,441 to 1,929 s each on 16 vCPUs (AMD EPYC, Intel Xeon).", "r²SCAN+rVV10 first steps from several poses in the DFT code, 4 runs (147 atoms): 557 to 1,748 s each on 8 vCPUs (AMD EPYC, Intel Xeon).", "r²SCAN+rVV10 relaxation, 6 runs (147 atoms): 92 to 1,271 s each on 8 vCPUs (AMD EPYC, Intel Xeon).", "r²SCAN+rVV10 single point, 4 runs (147 atoms): 264 to 1,364 s each on 16 vCPUs (AMD EPYC, Intel Xeon).", "rev-vdW-DF2 relaxation (147 atoms): 1,030 s on 8 vCPUs (AMD EPYC).", "rev-vdW-DF2 single point (147 atoms): 122 s on 16 vCPUs (AMD EPYC).", "vdW-DF2 relaxation (147 atoms): 676 s on 8 vCPUs (AMD EPYC).", "vdW-DF2 single point (147 atoms): 254 s on 16 vCPUs (Intel Xeon)."]}